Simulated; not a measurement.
{"property": "XPS core-level shifts at a defect", "host": "bixbyite In₂O₃", "formula": "In2O3", "space_group": "Ia-3", "defect": "Ga on a site of In", "symbol": "Ga_In(0)", "charge": 0, "series": ["Core-level shifts of the host's atoms around a guest on a site of In in bixbyite In₂O₃"], "method": "Every value is calculated by DFT, and not measured, in the plane-wave PAW program VASP 6.6.1. The cell has 160 sites, on a lattice from r²SCAN in our DFT code, with one mean-value k-point, a cutoff of 410 eV, a finer grid for the density than usual and the PAW files Ga_d_GW, In_d and O. The start is the lowest state of this charge in an earlier search of many sites, shapes and spins, in r²SCAN and HSE06. Its relaxation is in the meta-GGA r²SCAN, as a closed shell. That state's bonds, charges and core levels are used to choose at most three atoms, within 5.5 Å of the defect. On that structure, r²SCAN, the screened hybrid HSE06 and the GGA PBEsol give each one's binding energy as the difference of two total energies (ΔSCF), without and with a whole core hole. Its electron leaves the cell, the valence electrons relax, and the atoms and the other core electrons are held. The hole has no spin, and there is no spin–orbit coupling. Such an energy holds a constant of the PAW file, so only its shift is given, from a reference in the same supercell. Our own code aligns each cell with the perfect one by its far atoms' core levels, and takes out the potential of a charged defect's images, as Kumagai and Oba's point charges (Phys. Rev. B 89, 195205) in the crystal's calculated static permittivity. Bader charges are from critic2, with the smooth valence density summed in the whole density's basins, so they can differ from all-electron ones. The warm-ups start from neutral atoms' density, which in a charged cell draws a harmless warning from VASP's mixer (BRMIX).", "definitions": "A positive shift is to a higher binding energy. It's that between two peaks of one sample, with one Fermi level, in the limit of few defects. A defect that moves the Fermi level also moves all the peaks together, which isn't counted. A charged defect's own potential is counted, with no screening by free carriers or by a nearby defect of the other sign. The initial-state part is from the Kohn–Sham core level in the ground state, and the screening part is the rest, which is negative where the electrons screen the hole better than at the reference. The final state is the one that an SCF with a closed shell reached, and there are no satellites, widths or intensities. Few atoms lie beside a dilute defect, so a shift doesn't show that its peak could be seen. A small v is a vacancy.", "lab_check": "This method missed its lab check, whose mark was a mean miss of 25%. On 36 shifts of a host's atom with one or two known bonds changed, r²SCAN's mean miss was 0.63 eV, or 56% of the measured shifts' mean size (59% in HSE06 and 52% in PBEsol). Of the 34 that were measured at 0.3 eV or more, it gave 33 the right sign and 1 almost no shift, but it gave the smaller shift of Si–H in silicon the wrong sign. All are lines of O, C, Si, Ge or As, so no metal's line was checked, and none was measured at a lone defect in a bulk crystal. They are of the same bond at a surface, at an interface or in a film, where its strain, screening and charge differ. Our shift was too large in 13 of the 14 where our defect was charged (mostly O–H), and too small in 15 of the 22 where it was neutral. On 6 shifts between two forms of a guest, mostly in heavily doped or implanted samples, r²SCAN's mean miss was 2.55 eV (89%), with every sign right. Most of that miss is from two shifts in SiO₂ between forms of opposite charge, which it made about 2.5 times too large.", "known_error": "In our tests in r²SCAN, a cell about twice as large moved 35 shifts at 16 charged defects by a mean 0.02 eV (1.5% of their mean size) and at most 0.08, and 12 shifts at 6 neutral ones by a mean 0.04 eV (6%) and at most 0.15, at a deep defect in silicon. A cutoff of 600 eV with harder PAW files for the light elements moved 20 shifts by a mean 0.01 eV (0.7%). Like atoms' core levels in the perfect cells differ by up to 0.04 eV, and mostly by under 0.01, so a shift of under 0.1 eV means little. Searching 61 defects again, with three times the random moves, found a lower state at 7 of their 183 stable charges (4%).", "notes": ["Ga's own line isn't given, as this defect is the reference for Ga's other forms in this crystal."], "lines": [{"line": "O 1s", "atom": "O6", "which": "the O whose bonds the defect changes most, or one of several such, which is on or near a site of its own, 2.0 Å from the nearest part of the defect", "neighbours_in_r²SCAN": "1 Ga at 2.05 Å and 3 In at 2.15 to 2.23 Å", "Bader_charge_in_r²SCAN_e": -1.29, "against": "the line of O in the perfect crystal", "shift_eV": {"r²SCAN": -0.06, "HSE06": -0.07, "PBEsol": -0.05}, "agreement_between_methods": "The three methods agree that it's within 0.1 eV of zero. They span 0.02 eV.", "parts_in_r²SCAN_eV": {"initial_state": -0.05, "screening": -0.01}, "alignment_and_images_included_in_r²SCAN_eV": -0.07, "reference_sites_in_r²SCAN": [{"neighbours": "4 In at 2.13 to 2.23 Å", "Bader_charge_e": -1.29}]}, {"line": "In 3d", "atom": "In22", "which": "of the In at and around the defect, the one with the largest initial-state shift, which is on or near a site of its own, 5.1 Å from the nearest part of the defect", "neighbours_in_r²SCAN": "6 O at 2.18 to 2.20 Å", "Bader_charge_in_r²SCAN_e": 1.94, "against": "the line of In on the same kind of site in the perfect crystal", "shift_eV": {"r²SCAN": 0.03, "HSE06": 0.03, "PBEsol": 0.03}, "shift_from_the_mean_line_of_all_its_sites_eV": {"r²SCAN": -0.01, "HSE06": -0.01, "PBEsol": -0.01}, "agreement_between_methods": "The three methods agree that it's within 0.1 eV of zero. They span 0.00 eV.", "parts_in_r²SCAN_eV": {"initial_state": 0.03, "screening": 0.0}, "alignment_and_images_included_in_r²SCAN_eV": -0.07, "reference_sites_in_r²SCAN": [{"is_this_atom's": true, "share": 0.25, "neighbours": "6 O at 2.18 Å", "Bader_charge_e": 1.94, "shift_from_the_mean_eV": -0.04}, {"share": 0.75, "neighbours": "6 O at 2.13 to 2.23 Å", "Bader_charge_e": 1.94, "shift_from_the_mean_eV": 0.01}]}], "structure_in_r²SCAN": {"shape": "One Ga lies on a 6-fold site of In, with 6 O at 2.05 Å. The site of In that holds Ga is of kind 1 of 2, which has 6 O at 2.18 Å in the perfect crystal.", "largest_force_eV_per_Å": 0.03, "triplet_above_the_closed_shell_at_this_structure_and_k_point_eV": 2.32, "nearest_and_most_shifted_atoms": {"columns": "atom, x, y and z (Å from the defect's middle), Bader charge (e), and initial-state shift (eV; In 3d and O 1s) from its own site in the perfect crystal, or for one of the defect's own atoms from its reference", "rows": ["Ga1 0.000 0.000 0.000 +1.96 –", "O2 -1.287 0.864 -1.334 -1.29 -0.05", "O3 0.864 -1.334 -1.288 -1.29 -0.05", "O4 1.289 -0.864 1.335 -1.29 -0.05", "O5 -0.864 1.336 1.291 -1.29 -0.05", "O6 -1.336 -1.290 0.867 -1.29 -0.05", "O7 1.338 1.291 -0.865 -1.29 -0.05", "In8 -2.499 2.157 0.024 +1.93 +0.01", "In9 -0.020 2.501 -2.156 +1.93 +0.01", "In10 2.501 -2.156 -0.021 +1.93 +0.02", "In11 -2.155 -0.021 2.503 +1.93 +0.01", "In12 2.158 0.023 -2.500 +1.93 +0.01", "In13 0.022 -2.501 2.157 +1.93 +0.01", "In14 -2.860 -0.010 -2.517 +1.93 +0.01", "In15 -0.009 -2.517 -2.861 +1.93 +0.02", "In16 -2.518 -2.863 -0.009 +1.93 +0.01", "O17 -1.425 3.710 -0.961 -1.29 +0.05", "O18 3.711 -0.961 -1.426 -1.29 +0.05", "O19 1.427 -3.710 0.963 -1.29 +0.05", "O20 0.963 1.427 -3.710 -1.29 +0.05", "O21 -0.960 -1.426 3.711 -1.29 +0.05", "In22 5.075 -0.001 0.001 +1.94 +0.03"]}, "primitive_cell_Å": ["5.0785 5.0785 5.0785", "5.0785 -5.0785 -5.0785", "-5.0785 5.0785 -5.0785"], "supercell_matrix": [[-1, 1, 0], [-1, -1, -2], [-1, -2, -1]], "nearest_image_Å": 14.4}, "run_times": ["r²SCAN relaxation in VASP, with core levels and a triplet's single point (160 atoms): 1,233 s on 16 vCPUs (AMD EPYC).", "r²SCAN relaxation of the perfect cell in VASP, with core levels (160 atoms): 517 s on 16 vCPUs (AMD EPYC).", "r²SCAN single point in VASP, and its Bader charges in critic2, 2 runs (160 atoms): 512 to 1,088 s each on 16 vCPUs (AMD EPYC, Intel Xeon).", "r²SCAN single points without a core hole and with each, in VASP, from a semilocal warm-up, 3 runs (160 atoms): 1,554 to 1,892 s each on 16 vCPUs (AMD EPYC, Intel Xeon).", "HSE06 single point without a core hole, in VASP, from a semilocal warm-up, 2 runs (160 atoms): 2,086 to 2,300 s each on 16 vCPUs (AMD EPYC).", "HSE06 single point with a core hole, in VASP, from a semilocal warm-up, 5 runs (160 atoms): 1,543 to 2,900 s each on 16 vCPUs (AMD EPYC, Intel Xeon).", "PBEsol single points without a core hole and with each, in VASP, from a semilocal warm-up, 3 runs (160 atoms): 456 to 616 s each on 16 vCPUs (AMD EPYC).", "PBEsol single point without a core hole, in VASP, from a semilocal warm-up (160 atoms): 293 s on 16 vCPUs (Intel Xeon)."]}